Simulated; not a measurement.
{"formula": "Sr2Ca2In2N", "space_group": "I4_1/amd", "property": "orbital make-up of the electronic states", "method": {"name": "r²SCAN, with Löwdin's projections of the states", "program": "our DFT code", "known_error": "In our tests on 61 crystals, our DFT code and VASP agreed within 0.05 eV on a centre and 1 point on a share nine times in ten, but another choice of orbitals often changes a share by 10 to 60% of itself, and typically moves a centre by 0.1 eV, or by 0.3 for an early metal's d and 0.7 for a metal's p."}, "notes": ["Our DFT code projects the states on free atoms' orbitals, made orthogonal by Löwdin's method, and our own script averages over energy, so counts and shares are approximate.", "A shell's centre is the mean energy of the middle 80% of its filled states, over all its element's atoms, and its marks are the means around their 10% and 90% points. Its count includes its share of the bonds, so a formally empty shell has one too.", "What a shell has below the lowest energy that is counted, as in the 2s bands of N, O and F, is left out, so its count can be short.", "Energies are from the Fermi level, and states are counted down to −12 eV, or −17 for In 5s. A shell may have gaps between its marks, so its centre is a mean and needn't be a level. Weight in a distant band can pull a mark far out, and the centre too.", "Densities of states are of both spins, and are converged to about 5%, except beside narrow peaks and in dips. Those at the Fermi level are averaged over about 0.1 eV, so beside a steep edge they take in its tail.", "The rest of the states lies in shells that aren't named, such as most elements' outer s, or in no orbital, as between the atoms. Most metals' empty p shells aren't projected on, so their neighbours' counts and shares take in part of that weight.", "The empty d shells of Sr and Ca are projected on for the shares, and not for the counts.", "The d shells of Sr and Ca are wide enough to take in part of the neighbours' states, so their weight at the Fermi level can be too high.", "These states are calculated without spin–orbit coupling, which would split In 5p."], "values": {"filled_shells": {"In 5s": {"electrons_per_atom": 1.5, "centre_eV": -5.05, "lower_mark_eV": -6.4, "upper_mark_eV": -2.7}, "In 5p": {"electrons_per_atom": 3.0, "centre_eV": -1.15, "lower_mark_eV": -3.7, "upper_mark_eV": -0.2}, "N 2p": {"electrons_per_atom": 4.9, "centre_eV": -1.88, "lower_mark_eV": -2.6, "upper_mark_eV": -1.1}}, "states_at_the_fermi_level_per_eV_per_atom": 0.31, "mean_states_per_eV_per_atom_in_ranges_from_the_fermi_level": {"−1.5 to 0 eV": 0.7, "−0.3 to 0 eV": 0.52, "0 to 0.3 eV": 0.23, "0 to 1.5 eV": 0.24}, "shares_at_the_fermi_level_percent": {"In 5p": 47, "Ca 3d": 23, "Sr 4d": 22, "N 2p": 1, "In 5s": 1, "the rest": 5}, "states_at_the_fermi_level_per_eV_per_atom_of_its_element": {"Sr 4d": 0.24, "Ca 3d": 0.26, "In 5s": 0.015, "In 5p": 0.52, "N 2p": 0.031}}, "structure": {"origin_choice": 2, "cell": {"a": 5.199, "c": 28.493}, "sites": [["Sr", "8e", 0, 0.25, 0.1266], ["Ca", "8e", 0, 0.25, 0.7928], ["In", "8e", 0, 0.25, 0.2829], ["N", "4a", 0, 0.75, 0.125]], "relaxed_in": "r²SCAN", "starting_structure": "a calculated one, made by putting other elements into a structure from the Materials Project or the Crystallography Open Database and relaxing it with the learned potential PET-OMat"}, "ground_state": {"method": "r²SCAN", "program": "our DFT code", "energy_above_hull_meV_per_atom": 10, "magnetic_order": "none"}, "notes_on_the_results": {"notes": ["Within 1.5 eV of the Fermi level the density of states, per eV and atom and averaged over about 0.1 eV, is highest (1.01) at −1.30 eV. It stays above half of that from −1.63 to −0.12 eV, which reaches beyond those 1.5 eV. Within 1.5 eV of the Fermi level it is lowest (0.097) at +0.80 eV."]}, "run_times": {"this_property": ["Our DFT code, r²SCAN single point with density of states, 2 runs (14 atoms, 7×7×7 k-mesh, 13×13×13 k-mesh for the density of states): 54 to 55 s each on 16 vCPUs (AMD EPYC).", "Of these, the runs added for the analysis of the shells (methods run: r²SCAN) used 14 vCPU-minutes.", "Of these, the runs added for the analysis of the Fermi level (methods run: r²SCAN) used 15 vCPU-minutes.", "A calculation may also rest on runs that weren't added for it."]}}